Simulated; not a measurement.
{"formula": "CePa2Pu3N6", "space_group": "C2/m", "property": "relaxed structure and formation energy", "method": {"name": "r²SCAN", "program": "dft", "known_error": "On compounds of Pa to Cm in our tests, with or without rVV10, it missed over 50 measured formation enthalpies by 0.07 to 0.08 eV per atom and 147 volumes by 2.2% on average."}, "notes": ["A learned potential took the relaxation's first steps, and DFT finished it. No distortion of lower symmetry was looked for, except any that an order of spins or orbitals brings, so the crystal may be unstable against one.", "The values with spin–orbit coupling rest on a further run, with no atom moved and the spins started along c. All the others leave it out. With Pa to Cm we haven't tested the coupling's effect on the formation energy against measurement, and it can differ much between functionals and between programs.", "The hull is built from a list of measured and predicted phases of these elements, in the same method. Most of those were relaxed by a learned potential and then loosely by DFT, which in a few left the potential's cell as it was.", "In our tests the cohesive energies of Th to Cm missed by up to 1 eV per atom.", "The density takes Pu's mass number as 244.", "The states at the Fermi level are averaged over about 0.1 eV.", "A label such as Pu1 counts that element's sites, in the structure's order.", "Our list of phases has no other structure of this formula, so none was compared.", "Few compounds of Pa have been made, so a missing competing phase is likelier than usual.", "r²SCAN leaves the 4f electron of trivalent Ce at the Fermi level, which can make an insulator a metal. A partly filled 4f shell has several states in r²SCAN, and a calculation can end in one that is up to 0.1 eV per atom above the lowest.", "A partly filled 5f shell has several states in r²SCAN, and a calculation can end in one that is up to 0.1 eV per atom above the lowest, with another gap and another ranking of the magnetic orders. In our tests, r²SCAN's volumes for metals with moments on plutonium ran from 6% too small to 10% too large.", "The moments on plutonium are the spins alone, without the orbital moment, which opposes the spin and is usually as large or larger. The real moments on plutonium, and their order, may be quite different, and in many such metals they vanish. With five 5f electrons plutonium's real moment is about 1 μB at most, and with six it is zero, so a larger spin here doesn't mean a larger real moment.", "Protactinium and plutonium have no stable isotopes, so this crystal is radioactive.", "DFT can miss strong correlation in the 5f bands of protactinium and plutonium, so the real states at the Fermi level may be quite different.", "r²SCAN can give a metal moments that are too large, or that the real one lacks, and can choose the wrong order.", "The moment on Ce is the spin alone, without the orbital moment, which opposes the spin and is usually larger."], "values": {"formation_energy_eV_per_atom": -1.718, "energy_above_hull_meV_per_atom": 0, "cohesive_energy_eV_per_atom": 6.32, "band_gap_eV": 0.0, "states_at_fermi_level_per_eV_per_atom": 0.34, "unenhanced_sommerfeld_coefficient_mJ_per_K2_per_mol_of_atoms": 0.81, "density_g_per_cm3": 12.65, "volume_Å3_per_atom": 15.52, "magnetic_order": "ferromagnetic", "kind_of_order_is_decided_in_this_method": true, "net_moment_μB_per_formula_unit": 15.42, "formation_energy_with_spin_orbit_eV_per_atom": -1.73, "band_gap_with_spin_orbit_eV": 0.0, "states_at_fermi_level_with_spin_orbit_per_eV_per_atom": 0.46, "dimensions_of_bonding": 3, "is_polar": false, "nearest_neighbours_Å": {"Pa–N": 2.39, "Ce–N": 2.5, "Pu–N": 2.5}, "neighbours": {"Ce": "6 N (2 at 2.50 and 4 at 2.51 Å), 6 Pa (2 at 3.51 and 4 at 3.52 Å) and 6 Pu (4 at 3.52 and 2 at 3.54 Å) [CeN₆ octahedron, angles 85 to 95°]", "Pa": "6 N (2 at 2.39 and 4 at 2.40 Å), 3 Ce (1 at 3.51 and 2 at 3.52 Å), 3 Pa (2 at 3.52 and 1 at 3.53 Å) and 6 Pu (4 at 3.54 and 2 at 3.55 Å) [PaN₆ octahedron, angles 85 to 92°]", "Pu1": "6 N (2 at 2.50 and 4 at 2.59 Å), 6 Pu (4 at 3.51 and 2 at 3.55 Å), 2 Ce at 3.54 Å and 4 Pa at 3.54 Å [PuN₆ octahedron, angles 85 to 95°]", "Pu2": "6 N (2 at 2.50, 2 at 2.59 and 2 at 2.60 Å), 6 Pu (1 at 3.46, 2 at 3.51 and 3 at 3.55 Å), 2 Ce at 3.52 Å and 4 Pa (2 at 3.54 and 2 at 3.55 Å) [PuN₆ octahedron, angles 85 to 96°]", "N1": "2 Pa at 2.39 Å, 3 Pu (1 at 2.50 and 2 at 2.59 Å) and 1 Ce at 2.50 Å", "N2": "2 Pa at 2.40 Å, 3 Pu (1 at 2.50, 1 at 2.59 and 1 at 2.60 Å) and 1 Ce at 2.51 Å"}, "lowest_mixture_of_other_formulas": [{"formula": "PaPu3N4", "space_group": "P2/c", "share_of_atoms": 0.5, "formation_energy_eV_per_atom": -1.671, "structure_is_from": "Alexandria"}, {"formula": "PaPuN2", "space_group": "R-3m", "share_of_atoms": 0.25, "formation_energy_eV_per_atom": -1.732, "structure_is_by_analogy": true}, {"formula": "Ce2PaN3", "space_group": "Fddd", "share_of_atoms": 0.25, "formation_energy_eV_per_atom": -1.775, "structure_is_by_analogy": true}], "energy_above_that_mixture_meV_per_atom": -6}, "structure": {"cell": {"a": 6.098, "b": 10.557, "c": 6.132, "beta": 109.34}, "sites": [["Ce", "2a", 0, 0, 0], ["Pa", "4g", 0, 0.3329, 0], ["Pu", "2d", 0, 0.5, 0.5], ["Pu", "4h", 0, 0.1641, 0.5], ["N", "4i", 0.2733, 0, 0.7723], ["N", "8j", 0.248, 0.3259, 0.7677]], "relaxed_in": "r²SCAN", "before_relaxation": {"source": "a calculated one from the Alexandria database", "space_group": "C2/m", "cell": {"a": 6.091, "b": 10.548, "c": 6.059, "beta": 109.56}, "sites": [["Ce", "2a", 0, 0, 0], ["Pa", "4g", 0, 0.3329, 0], ["Pu", "2d", 0, 0.5, 0.5], ["Pu", "4h", 0, 0.1645, 0.5], ["N", "4i", 0.2654, 0, 0.758], ["N", "8j", 0.2454, 0.3273, 0.7552]]}}, "notes_on_the_results": {"notes": ["Through its 6 N, Ce shares edges with 6 Pa and 6 Pu, and corners with 6 Pu. Through its 6 N, Pa shares edges with 3 Ce, 3 Pa and 6 Pu, and corners with 6 Pu. Through its 6 N, each Pu shares edges with 2 Ce, 4 Pa and 6 Pu, and corners with 2 Ce and 4 Pa.", "The formation energy is relative to fcc Ce, tetragonal Pa, distorted δ-Pu (not its usual form, antiferromagnetic in r²SCAN, unlike the real metal) and N₂ molecules."]}, "run_times": {"relaxation_and_ground_state": ["The learned potential PET-OMat, first guess at the structure, which DFT may not use (12 atoms): 6 s on 4 vCPUs (Intel Xeon).", "r²SCAN single point (12 atoms, 60 k-points, spin-polarised): 1.8 min on 4 vCPUs (Intel Xeon).", "r²SCAN single point, 25 runs (spin-polarised): from 35 s (12 atoms, 240 k-points, light settings) to 14 min (24 atoms, 256 k-points) on 16 vCPUs, summing to 90 min.", "r²SCAN relaxation, 2 runs (spin-polarised): 3.1 min (12 atoms, 252 k-points, 7 steps) and 8.8 min (24 atoms, 108 k-points, 6 steps) on 16 vCPUs (Intel Xeon).", "r²SCAN single point with band energies (12 atoms, 8×8×8 k-mesh, bands at 354 k-points, spin-polarised): 3.0 min on 16 vCPUs (Intel Xeon).", "r²SCAN single point with density of states (12 atoms, 96 k-points, 768-point k-mesh for the density of states, spin-polarised): 70 s on 16 vCPUs (Intel Xeon).", "r²SCAN+SOC single point with density of states (12 atoms, 96 k-points, 768-point k-mesh for the density of states): 8.0 min on 16 vCPUs (Intel Xeon).", "Together these used 31 vCPU-hours."]}}